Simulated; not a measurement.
{"series": "Wet etching of Sn(OH)₃–OZn(OH)(H₂O)₂, with 3 further water molecules", "what_changes": "the etchant", "about": "These values are gathered from the members' own records, and the series may have further members that aren't given here. A pair of members is compared in the methods that have both. The methods disagree on it if two put it in opposite orders, each by more than any stated margin, and it's otherwise too close to tell if one is within that margin. Signs are counted likewise. A percentage is null where the mean size is within the margin. Agreement between methods doesn't show that they're right.", "quantities": [{"quantity": "the free-energy barrier at 25 °C, in kJ/mol, as the largest rise from the separate reactants, their complex or an intermediate", "methods_and_checks": ["Each cluster is a free molecule, whose name gives the bond that breaks after a dash, or as atoms 1 and 2 of its SMILES, and one step's rate isn't a film's etch rate. The functionals' values are def2-TZVPD single points by PySCF 2.15.1, in SMD water unless another continuum is named, on B3LYP-D4's structures, which a learned potential proposed, and with B3LYP-D4's vibrations. Any CCSD(T) is Psi4 1.11's DLPNO, with MP2's correction to the basis limit and ωB97M-V's solvation. The separate reactants are the cluster alone, and the etchant with its waters, each at 1 mol/L but for water, which is pure. Every method's barrier is along the path whose top is the lowest found by ωB97M-V, though it may start from a minimum beside that path, and every method's highest free energy is on that same path, which needn't be the lowest by the other methods. These calculations missed their check against measurements. ωB97M-V's barriers are 13 kJ/mol (17%) off on average for molecules in water, and order 49 of 53 clearly different pairs rightly, but its differences are about as far off as the measured ones are large. Against films' etch rates it's 27 kJ/mol (30%) off for Si, Ge and their compounds, and 44 (54%) too low for metals' oxides. It orders only 24 of 35 clear pairs of films rightly, and wrongly makes nitride faster than silica in dilute HF, and Ge slower than Si in H₂O₂.", "A metal starts with at most four neighbours here, fewer than it has in many solids, and so may react far more easily than its film. Its levels include its uptake of water, which is taken to be fast, so they aren't like for like with a nonmetal's. It can take up only the case's own few waters, which it shares with any second metal, so it may still have too few.", {"for": ["OH⁻", "H₃O⁺ (hydrolysis)"], "about": "Water's own path also runs in such a bath, so a barrier above water's doesn't mean that this etchant slows the step."}, {"for": ["HF with H₃O⁺", "HCl"], "about": "The etchant's parts start together, and the cost of bringing them together from a dilute bath is left out."}], "members": [{"member": "water", "note": "Hydrolysis.", "ωB97M-V": 54.7, "PBE0-D3(BJ)": 42.1, "r²SCAN-D4": 53.6, "LC-ωPBE-D3(BJ)": 47.7, "ωB97M-V in C-PCM": 53.0}, {"member": "OH⁻", "note": "Hydrolysis.", "ωB97M-V": 55.5, "PBE0-D3(BJ)": 50.3, "r²SCAN-D4": 56.1, "LC-ωPBE-D3(BJ)": 54.5, "ωB97M-V in C-PCM": 52.8}, {"member": "H₃O⁺ (hydrolysis)", "note": "Hydrolysis.", "ωB97M-V": 53.3, "PBE0-D3(BJ)": 44.1, "r²SCAN-D4": 42.5, "LC-ωPBE-D3(BJ)": 49.4, "ωB97M-V in C-PCM": 51.8}, {"member": "HF", "note": "Binding first.", "ωB97M-V": 61.9, "ωB97M-V in C-PCM": 60.8}, {"member": "F⁻", "note": "Binding first.", "ωB97M-V": 56.6, "PBE0-D3(BJ)": 49.8, "r²SCAN-D4": 56.0, "LC-ωPBE-D3(BJ)": 54.6, "ωB97M-V in C-PCM": 51.6}, {"member": "HF₂⁻", "note": "Binding first.", "ωB97M-V": 66.8, "PBE0-D3(BJ)": 60.3, "r²SCAN-D4": 65.0, "LC-ωPBE-D3(BJ)": 65.1, "ωB97M-V in C-PCM": 84.0}, {"member": "HF with H₃O⁺", "note": "Binding first. Its zero leaves out the coming together of HF and H₃O⁺ from a dilute bath, whose free energy is +21 kJ/mol by ωB97M-V at 1 mol/L, from three waters round each.", "ωB97M-V": 39.7, "PBE0-D3(BJ)": 31.9, "r²SCAN-D4": 36.5, "LC-ωPBE-D3(BJ)": 34.1, "ωB97M-V in C-PCM": 52.1}, {"member": "H₃PO₄", "note": "Binding first. Its record lists a doubt.", "ωB97M-V": 42.2, "PBE0-D3(BJ)": 46.4, "r²SCAN-D4": 47.2, "LC-ωPBE-D3(BJ)": 47.1, "ωB97M-V in C-PCM": 47.1}, {"member": "HCl", "note": "Binding first. Its zero leaves out the coming together of Cl⁻ and H₃O⁺ from a dilute bath, whose free energy is +22 kJ/mol by ωB97M-V at 1 mol/L, from three waters round each.", "ωB97M-V": 63.2, "r²SCAN-D4": 62.1, "ωB97M-V in C-PCM": 64.4}, {"member": "H₂O₂, keeping its O–O bond", "note": "Binding first.", "ωB97M-V": 51.3, "PBE0-D3(BJ)": 47.1, "r²SCAN-D4": 48.6, "LC-ωPBE-D3(BJ)": 53.1, "ωB97M-V in C-PCM": 48.6}, {"member": "oxalic acid", "note": "Binding first.", "ωB97M-V": 82.4, "PBE0-D3(BJ)": 84.7, "r²SCAN-D4": 78.1, "LC-ωPBE-D3(BJ)": 86.0, "ωB97M-V in C-PCM": 85.7}]}, {"quantity": "the path's highest free energy above the separate reactants at 25 °C, in kJ/mol", "methods_and_checks": ["Each cluster is a free molecule, whose name gives the bond that breaks after a dash, or as atoms 1 and 2 of its SMILES, and one step's rate isn't a film's etch rate. The functionals' values are def2-TZVPD single points by PySCF 2.15.1, in SMD water unless another continuum is named, on B3LYP-D4's structures, which a learned potential proposed, and with B3LYP-D4's vibrations. Any CCSD(T) is Psi4 1.11's DLPNO, with MP2's correction to the basis limit and ωB97M-V's solvation. The separate reactants are the cluster alone, and the etchant with its waters, each at 1 mol/L but for water, which is pure. Every method's barrier is along the path whose top is the lowest found by ωB97M-V, though it may start from a minimum beside that path, and every method's highest free energy is on that same path, which needn't be the lowest by the other methods. These calculations missed their check against measurements. ωB97M-V's barriers are 13 kJ/mol (17%) off on average for molecules in water, and order 49 of 53 clearly different pairs rightly, but its differences are about as far off as the measured ones are large. Against films' etch rates it's 27 kJ/mol (30%) off for Si, Ge and their compounds, and 44 (54%) too low for metals' oxides. It orders only 24 of 35 clear pairs of films rightly, and wrongly makes nitride faster than silica in dilute HF, and Ge slower than Si in H₂O₂.", "A metal starts with at most four neighbours here, fewer than it has in many solids, and so may react far more easily than its film. Its levels include its uptake of water, which is taken to be fast, so they aren't like for like with a nonmetal's. It can take up only the case's own few waters, which it shares with any second metal, so it may still have too few.", {"for": ["OH⁻", "H₃O⁺ (hydrolysis)"], "about": "Water's own path also runs in such a bath, so a barrier above water's doesn't mean that this etchant slows the step."}, {"for": ["HF with H₃O⁺", "HCl"], "about": "The etchant's parts start together, and the cost of bringing them together from a dilute bath is left out."}], "members": [{"member": "water", "ωB97M-V": -50.0, "PBE0-D3(BJ)": -49.9, "r²SCAN-D4": -60.6, "LC-ωPBE-D3(BJ)": -52.9, "ωB97M-V in C-PCM": -59.6}, {"member": "OH⁻", "ωB97M-V": -73.6, "PBE0-D3(BJ)": -66.8, "r²SCAN-D4": -80.9, "LC-ωPBE-D3(BJ)": -68.5, "ωB97M-V in C-PCM": -94.3}, {"member": "H₃O⁺ (hydrolysis)", "ωB97M-V": -87.7, "PBE0-D3(BJ)": -72.6, "r²SCAN-D4": -95.6, "LC-ωPBE-D3(BJ)": -79.2, "ωB97M-V in C-PCM": -109.3}, {"member": "HF", "ωB97M-V": -74.8, "r²SCAN-D4": -80.4, "ωB97M-V in C-PCM": -88.7}, {"member": "F⁻", "ωB97M-V": -42.1, "PBE0-D3(BJ)": -38.8, "r²SCAN-D4": -53.8, "LC-ωPBE-D3(BJ)": -38.0, "ωB97M-V in C-PCM": -63.2}, {"member": "HF₂⁻", "ωB97M-V": -60.0, "PBE0-D3(BJ)": -43.5, "r²SCAN-D4": -72.5, "LC-ωPBE-D3(BJ)": -48.8, "ωB97M-V in C-PCM": -70.4}, {"member": "HF with H₃O⁺", "ωB97M-V": -135.1, "PBE0-D3(BJ)": -112.2, "r²SCAN-D4": -129.8, "LC-ωPBE-D3(BJ)": -121.8, "ωB97M-V in C-PCM": -155.4}, {"member": "H₃PO₄", "ωB97M-V": -111.5, "PBE0-D3(BJ)": -95.8, "r²SCAN-D4": -115.7, "LC-ωPBE-D3(BJ)": -103.3, "ωB97M-V in C-PCM": -125.3}, {"member": "HCl", "ωB97M-V": -90.5, "r²SCAN-D4": -90.4, "ωB97M-V in C-PCM": -108.3}, {"member": "H₂O₂, keeping its O–O bond", "ωB97M-V": -51.8, "PBE0-D3(BJ)": -44.4, "LC-ωPBE-D3(BJ)": -45.3, "ωB97M-V in C-PCM": -66.0}, {"member": "oxalic acid", "ωB97M-V": -113.2, "PBE0-D3(BJ)": -92.0, "r²SCAN-D4": -118.6, "LC-ωPBE-D3(BJ)": -101.9, "ωB97M-V in C-PCM": -124.3}]}, {"quantity": "the free energy of the whole reaction with the neutral reagent, between separate molecules with no explicit water at 25 °C, in kJ/mol", "methods_and_checks": ["Each cluster is a free molecule, whose name gives the bond that breaks after a dash, or as atoms 1 and 2 of its SMILES, and one step's rate isn't a film's etch rate. The functionals' values are def2-TZVPD single points by PySCF 2.15.1, in SMD water unless another continuum is named, on B3LYP-D4's structures, which a learned potential proposed, and with B3LYP-D4's vibrations. Any CCSD(T) is Psi4 1.11's DLPNO, with MP2's correction to the basis limit and ωB97M-V's solvation. The separate reactants are the cluster alone, and the etchant with its waters, each at 1 mol/L but for water, which is pure.", "Against eight measured equilibria, ωB97M-V's net reactions are 28 kJ/mol (109%) too favourable for the four in which HF replaces a borate's OH, and 6 (47%) off on average for the rest.", {"for": ["HF"], "about": "Against the NBS tables (Wagman et al., J. Phys. Chem. Ref. Data 11, Suppl. 2, 1982), ωB97M-V in SMD hydrates a lone HF 14 kJ/mol (43%) too weakly, and a water 4 kJ/mol (16%) too strongly, which by itself makes the side with HF too high."}], "members": [{"member": "water", "ωB97M-V": -2.0, "PBE0-D3(BJ)": 2.0, "r²SCAN-D4": 3.6, "LC-ωPBE-D3(BJ)": -1.9, "CCSD(T)": -0.9, "ωB97M-V in C-PCM": 9.4}, {"member": "HF", "ωB97M-V": -26.1, "PBE0-D3(BJ)": -21.2, "r²SCAN-D4": -22.7, "LC-ωPBE-D3(BJ)": -27.4, "CCSD(T)": -21.7, "ωB97M-V in C-PCM": -11.2}, {"member": "H₃PO₄", "ωB97M-V": -5.5, "PBE0-D3(BJ)": -3.6, "r²SCAN-D4": 0.1, "LC-ωPBE-D3(BJ)": -7.8, "CCSD(T)": -5.1, "ωB97M-V in C-PCM": 10.9}, {"member": "HCl", "ωB97M-V": -55.7, "PBE0-D3(BJ)": -56.8, "r²SCAN-D4": -51.2, "LC-ωPBE-D3(BJ)": -53.5, "CCSD(T)": -53.7, "ωB97M-V in C-PCM": -40.7}, {"member": "H₂O₂, keeping its O–O bond", "ωB97M-V": 18.9, "PBE0-D3(BJ)": 22.4, "r²SCAN-D4": 19.7, "LC-ωPBE-D3(BJ)": 20.9, "CCSD(T)": 19.5, "ωB97M-V in C-PCM": 29.9}, {"member": "oxalic acid", "ωB97M-V": -4.0, "PBE0-D3(BJ)": -0.8, "r²SCAN-D4": -0.9, "LC-ωPBE-D3(BJ)": -3.7, "CCSD(T)": -1.9, "ωB97M-V in C-PCM": 6.6}], "agreement": {"margin": 4.0, "all methods": {"on_each_member's_sign": {"agree": 3, "disagree": 1, "too_close_to_tell": 2}, "on_each_pair's_order": {"agree": 12, "disagree": 1, "too_close_to_tell": 2}}, "PBE0-D3(BJ) against ωB97M-V": {"on_each_member's_sign": {"agree": 3, "disagree": 0, "too_close_to_tell": 3}, "on_each_pair's_order": {"agree": 12, "disagree": 0, "too_close_to_tell": 3}, "mean_difference": 2.73, "mean_absolute_difference_as_percent_of_the_mean_size": 16.6, "mean_absolute_difference_in_changes_between_members_as_percent_of_their_mean_size": 8.2}, "r²SCAN-D4 against ωB97M-V": {"on_each_member's_sign": {"agree": 3, "disagree": 0, "too_close_to_tell": 3}, "on_each_pair's_order": {"agree": 12, "disagree": 0, "too_close_to_tell": 3}, "mean_difference": 3.83, "mean_absolute_difference_as_percent_of_the_mean_size": 20.5, "mean_absolute_difference_in_changes_between_members_as_percent_of_their_mean_size": 7.3}, "LC-ωPBE-D3(BJ) against ωB97M-V": {"on_each_member's_sign": {"agree": 4, "disagree": 0, "too_close_to_tell": 2}, "on_each_pair's_order": {"agree": 12, "disagree": 0, "too_close_to_tell": 3}, "mean_difference": 0.167, "mean_absolute_difference_as_percent_of_the_mean_size": 7.3, "mean_absolute_difference_in_changes_between_members_as_percent_of_their_mean_size": 7.3}, "CCSD(T) against ωB97M-V": {"on_each_member's_sign": {"agree": 4, "disagree": 0, "too_close_to_tell": 2}, "on_each_pair's_order": {"agree": 12, "disagree": 0, "too_close_to_tell": 3}, "mean_difference": 1.77, "mean_absolute_difference_as_percent_of_the_mean_size": 9.4, "mean_absolute_difference_in_changes_between_members_as_percent_of_their_mean_size": 5.7}, "ωB97M-V in C-PCM against ωB97M-V": {"on_each_member's_sign": {"agree": 3, "disagree": 1, "too_close_to_tell": 2}, "on_each_pair's_order": {"agree": 12, "disagree": 0, "too_close_to_tell": 3}, "mean_difference": 13.2, "mean_absolute_difference_as_percent_of_the_mean_size": 70.7, "mean_absolute_difference_in_changes_between_members_as_percent_of_their_mean_size": 10.0}}}]}